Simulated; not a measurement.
{"formula": "Zr", "space_group": "R-3m", "property": "Bader charges", "method": {"name": "r²SCAN, with Bader's analysis of the density", "program": "our DFT code", "known_error": "In our tests on over 100 crystals, our DFT code's and VASP's mean charges of an element differed by 0.01 e in the median, and by about 0.3 e at most, in perchlorates, where our DFT code's match a calculation with all the electrons."}, "notes": ["Sites are numbered by element in the order of the structure's list, and are given only where an element's atoms differ by 0.05 e or more.", "A Bader charge is not an oxidation state: in a salt it's usually smaller, and in an alloy it also counts how the atoms share the space.", "Our own script averages the atoms' charges, and gives any maximum of the density on a bond between two like atoms of a non-metal or metalloid to those atoms.", "Electrons between the atoms, as in an electride, count as an atom's unless the density has a maximum there."], "values": {"mean_charges_e": {"Zr": 0.02}, "charges_of_unlike_sites_e": {"Zr1": 0.23, "Zr2": -0.09}, "mean_basin_volumes_Å3": {"Zr": 23.5}, "electrons_outside_the_atoms_per_formula_unit": 0.02}, "structure": {"cell": {"a": 3.239, "c": 23.323}, "sites": [["Zr", "3a", 0, 0, 0], ["Zr", "6c", 0, 0, 0.2229]], "relaxed_in": "r²SCAN", "starting_structure": "a calculated one from the Open Quantum Materials Database"}, "ground_state": {"method": "r²SCAN", "program": "our DFT code", "energy_above_hull_meV_per_atom": 43, "magnetic_order": "none"}, "notes_on_the_results": {"notes": ["The density has maxima away from the nuclei, whose 0.02 electrons per formula unit belong to no atom.", "The remaining notes are on the crystal's structure and ground state.", "Another structure of this formula, a measured one (COD 9008523) in space group P6_3/mmc, lies 31 meV per atom below the crystal."]}, "run_times": {"this_property": ["Our DFT code, r²SCAN single point with Bader charges (3 atoms, 3,267 k-points): 24 s on 4 vCPUs (AMD EPYC)."]}}